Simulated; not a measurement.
{"formula": "Na3Mn2SbS6", "space_group": "C2/m", "property": "relaxed structure and formation energy", "method": {"name": "r²SCAN", "program": "dft", "known_error": "On compounds other than oxides and halides in our tests, it missed measured formation enthalpies by 0.06 eV per atom and volumes by 1.6% on average. Its competing phases and elements may have used any of our builds. Put on one zero, their energies agreed within 0.13 meV per atom in nine of ten, but about one magnetic run in fifty ended in another state."}, "notes": ["A learned potential took the relaxation's first steps, and DFT finished it. No distortion of lower symmetry was looked for, except any that an order of spins or orbitals brings, so the crystal may be unstable against one.", "The values with spin–orbit coupling rest on a further run, with no atom moved and the spins started along c. All the others leave it out.", "The hull is built from a list of measured and predicted phases of these elements, in the same method. Most of those were relaxed by a learned potential and then loosely by DFT, which in a few left the potential's cell as it was.", "In our tests the cohesive energies of 22 transition metals missed by 0.4 eV per atom on average, and a compound carries its elements' errors in proportion.", "A label such as Na1 counts that element's sites, in the structure's order.", "Our list of phases has no other structure of this formula, so none was compared.", "r²SCAN can choose the wrong magnetic order, or give one to a crystal that really has none."], "caution": "Some of these results are doubtful; see the notes after them.", "values": {"formation_energy_eV_per_atom": -0.995, "energy_above_hull_meV_per_atom": 39, "cohesive_energy_eV_per_atom": 3.49, "band_gap_eV": 0.38, "gap_is_direct": false, "least_direct_gap_eV": 0.46, "density_g_per_cm3": 3.41, "volume_Å3_per_atom": 20.02, "magnetic_order": "antiferromagnetic", "kind_of_order_is_decided_in_this_method": true, "net_moment_μB_per_formula_unit": 0.0, "formation_energy_with_spin_orbit_eV_per_atom": -0.992, "band_gap_with_spin_orbit_eV": 0.38, "dimensions_of_bonding": 3, "is_polar": false, "nearest_neighbours_Å": {"Sb–S": 2.52, "Mn–S": 2.6, "Na–S": 2.84}, "neighbours": {"Na1": "6 S (4 at 2.84 and 2 at 2.93 Å) [NaS₆ octahedron, angles 80 to 100°]", "Na2": "6 S (2 at 2.84, 2 at 2.85 and 2 at 2.91 Å) [NaS₆ octahedron, angles 80 to 99°]", "Mn": "6 S (2 at 2.60, 2 at 2.61 and 2 at 2.62 Å) [MnS₆ octahedron, angles 85 to 94°]", "Sb": "6 S (2 at 2.52 and 4 at 2.53 Å) [SbS₆ octahedron]", "S1": "1 Sb at 2.52 Å, 2 Mn at 2.60 Å and 3 Na (2 at 2.85 and 1 at 2.93 Å)", "S2": "1 Sb at 2.53 Å, 2 Mn at 2.61 and 2.62 Å and 3 Na (2 at 2.84 and 1 at 2.91 Å)"}, "shortest_distances_of_other_pairs_Å": {"Na–Na": 3.74, "Mn–Sb": 3.75, "Mn–Mn": 3.75, "Na–Sb": 3.93, "Na–Mn": 3.93}, "lowest_mixture_of_other_formulas": [{"formula": "NaMnS2", "space_group": "Pmn2_1", "share_of_atoms": 0.667, "formation_energy_eV_per_atom": -1.146, "structure_is_by_analogy": true}, {"formula": "NaSbS2", "space_group": "C2/c", "share_of_atoms": 0.333, "formation_energy_eV_per_atom": -0.808, "structure_is_from": "the Materials Project"}], "energy_above_that_mixture_meV_per_atom": 39}, "structure": {"cell": {"a": 6.5, "b": 11.247, "c": 6.923, "beta": 108.3}, "sites": [["Na", "2a", 0, 0, 0], ["Na", "4g", 0, 0.3339, 0], ["Mn", "4h", 0, 0.1667, 0.5], ["Sb", "2d", 0, 0.5, 0.5], ["S", "4i", 0.2475, 0, 0.7125], ["S", "8j", 0.233, 0.338, 0.715]], "relaxed_in": "r²SCAN", "before_relaxation": {"source": "a calculated one from the Alexandria database", "space_group": "C2/m", "cell": {"a": 6.464, "b": 11.21, "c": 6.989, "beta": 108.14}, "sites": [["Na", "2a", 0, 0, 0], ["Na", "4g", 0, 0.3383, 0], ["Mn", "4h", 0, 0.1673, 0.5], ["Sb", "2d", 0, 0.5, 0.5], ["S", "4i", 0.2171, 0, 0.7092], ["S", "8j", 0.2472, 0.3236, 0.7094]]}}, "notes_on_the_results": {"notes": ["Through its 6 S, each Na shares edges with 6 Na, 4 Mn and 2 Sb, and corners with 4 Mn and 2 Sb. Through its 6 S, Mn shares edges with 6 Na, 3 Mn and 3 Sb, and corners with 6 Na. Through its 6 S, Sb shares edges with 6 Na and 6 Mn, and corners with 6 Na.", "The formation energy is relative to bcc Na, antiferromagnetic δ-Mn (lower in r²SCAN than its usual form), rhombohedral Sb and orthorhombic S₈.", "The band gap is indirect, from the zone-boundary point k = (0, 1, 0) to a point near k = (0.64, 0, −0.51). The least direct gap lies at a point near k = (0.36, 1, −0.38). Here k is in the reciprocal axes of the conventional cell.", "Without a U, the gap in r²SCAN of a compound with moments on an open d shell can be several times too narrow."]}, "run_times": {"relaxation_and_ground_state": ["The learned potential PET-OMat, first guess at the structure, which DFT may not use (12 atoms): 20 s on 4 vCPUs (Intel Xeon).", "r²SCAN single point (12 atoms, 36 k-points, spin-polarised): 12 s on 4 vCPUs (Intel Xeon).", "r²SCAN single point, 15 runs (spin-polarised): from 7 s to 38 s (both of those: 12 atoms, 192 k-points, light settings) on 16 vCPUs, summing to 4.1 min.", "r²SCAN relaxation (12 atoms, 180 k-points, spin-polarised, 11 steps): 2.4 min on 16 vCPUs (Intel Xeon).", "r²SCAN single point with band energies, 3 runs (12 atoms, 180 k-points, spin-polarised): from 8 s (bands at 15 k-points) to 73 s (bands at 161 k-points) on 16 vCPUs, summing to 99 s.", "r²SCAN single point with band energies (12 atoms, 60 k-points, bands at 11 k-points, spin-polarised): 36 s on 4 vCPUs (Intel Xeon).", "r²SCAN+SOC single point with band energies (12 atoms, 60 k-points, bands at 11 k-points): 14 s on 16 vCPUs (AMD EPYC).", "Together these used 2.3 vCPU-hours."]}}